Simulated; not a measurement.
{"formula": "Ba2Pt", "space_group": "P4_2/mnm", "property": "plasma frequency and Fermi velocity", "method": {"name": "r²SCAN", "program": "The DFT code and BoltzTraP2 26.3.1", "known_error": "In our tests on 28 metals, its plasma frequencies missed the measured ones by 13% in the median and were mostly too high, most of all in the magnets Fe and FeSn, at 1.7 and 2.6 times the measured."}, "notes": ["BoltzTraP2 interpolated the bands from 144 irreducible k-points. The sums over the Fermi surface are at 300 K, without spin–orbit coupling. The plasma frequency is Drude's, unscreened. All electrons are taken to have one mean free path λ, which isn't calculated. Correlations that make electrons heavier are left out."], "values": {"plasma_frequency_eV": 2.08, "rms_fermi_velocity_1e5_m_per_s": 4.6, "resistivity_times_mean_free_path_1e-16_ohm_m2": 53.1, "lowest_plasma_frequency_eV": 2.02, "highest_plasma_frequency_eV": 2.12, "resistivity_times_mean_free_path_along_best_axis_1e-16_ohm_m2": 51.1, "resistivity_times_mean_free_path_along_worst_axis_1e-16_ohm_m2": 57.6}, "structure": {"cell": {"a": 7.509, "c": 4.646}, "sites": [["Ba", "4f", 0.2998, 0.2998, 0], ["Pt", "2a", 0, 0, 0]], "relaxed_in": "r²SCAN", "starting_structure": "a calculated one from the Alexandria database"}, "ground_state": {"method": "r²SCAN", "program": "dft", "energy_above_hull_meV_per_atom": 0, "magnetic_order": "none"}, "notes_on_the_results": {"notes": ["The plasma frequency is 2.12 eV in the ab plane and 2.02 along c, with a root mean square of 2.08. On their own k-mesh, these sums have 0.34 states per eV and atom at the Fermi level.", "The resistivity times λ is 51.1 × 10⁻¹⁶ Ω m² in the ab plane and 57.6 along c, with a harmonic mean of 53.1.", "The remaining notes are on the crystal's structure and ground state.", "The crystal's relaxation began in space group Pnnm with 6 atoms in the primitive cell, and ended within 0.03 Å of the higher symmetry of space group P4_2/mnm."]}, "run_times": {"this_property": ["r²SCAN single point with band energies (6 atoms, 180 k-points, bands at 63 k-points): 10 s on 4 vCPUs (AMD EPYC).", "r²SCAN single point with band energies, 2 runs (6 atoms, 180 k-points): 6 s (bands at 144 k-points) and 17 s (bands at 320 k-points) on 16 vCPUs (AMD EPYC).", "BoltzTraP2, band interpolation and Boltzmann transport, 2 runs (6 atoms, 4 bands): 2 s (63 irreducible k-points) and 2 s (144 irreducible k-points) on 4 vCPUs (AMD EPYC).", "Together these used 7.1 vCPU-minutes."]}}